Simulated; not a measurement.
{"formula": "La8P3Te4S", "space_group": "R-3m", "property": "plasma frequency and Fermi velocity", "method": {"name": "r²SCAN+rVV10", "program": "The DFT code and BoltzTraP2 26.3.1", "known_error": "In our tests on 28 metals, its plasma frequencies missed the measured ones by 13% in the median and were mostly too high, most of all in the magnets Fe and FeSn, at 1.7 and 2.6 times the measured."}, "notes": ["BoltzTraP2 interpolated the bands from 7106 irreducible k-points. The sums over the Fermi surface are at 300 K, without spin–orbit coupling. The plasma frequency is Drude's, unscreened. All electrons are taken to have one mean free path λ, which isn't calculated. Correlations that make electrons heavier are left out."], "structure": {"cell": {"a": 8.678, "c": 22.234}, "sites": [["La", "6c", 0, 0, 0.2387], ["La", "18h", 0.1653, 0.8347, 0.0948], ["P", "9d", 0.5, 0, 0.5], ["Te", "3a", 0, 0, 0], ["Te", "9e", 0.5, 0, 0], ["S", "3b", 0, 0, 0.5]], "relaxed_in": "r²SCAN+rVV10", "starting_structure": "a calculated one from the Alexandria database"}, "values": {"plasma_frequency_eV": 2.88, "rms_fermi_velocity_1e5_m_per_s": 4.73, "resistivity_times_mean_free_path_1e-16_ohm_m2": 30.1, "lowest_plasma_frequency_eV": 2.18, "highest_plasma_frequency_eV": 3.18, "resistivity_times_mean_free_path_along_best_axis_1e-16_ohm_m2": 25.5, "resistivity_times_mean_free_path_along_worst_axis_1e-16_ohm_m2": 46.9}, "ground_state": {"method": "r²SCAN+rVV10", "program": "dft", "energy_above_hull_meV_per_atom": 0, "magnetic_order": "none"}, "notes_on_the_results": {"notes": ["The plasma frequency is 3.18 eV in the ab plane and 2.18 along c, with a root mean square of 2.88. On their own k-mesh, these sums have 0.43 states per eV and atom at the Fermi level.", "The resistivity times λ is 25.5 × 10⁻¹⁶ Ω m² in the ab plane and 46.9 along c, with a harmonic mean of 30.1."]}, "run_times": {"this_property": ["r²SCAN+rVV10 single point with band energies, 19 runs (16 atoms, 98 k-points): from 15 s (bands at 28 k-points) to 2.8 min (bands at 1,185 k-points) on 16 vCPUs (AMD EPYC), summing to 29 min.", "BoltzTraP2, band interpolation and Boltzmann transport, 6 runs (16 atoms, 6 bands): from 2 s (28 irreducible k-points) to 45 s (2,496 irreducible k-points) on 4 vCPUs (AMD EPYC), summing to 65 s.", "BoltzTraP2, band interpolation and Boltzmann transport (16 atoms, 6 bands, 7,106 irreducible k-points): 3.5 min on 32 vCPUs (AMD EPYC).", "Together these used 9.6 vCPU-hours."]}}